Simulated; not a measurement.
{"formula": "NiGa", "space_group": "C2/m", "property": "electric field gradients and quadrupole couplings", "method": {"name": "r²SCAN", "program": "our DFT code", "known_error": "In our tests on 74 crystals, 83 quadrupole couplings of various elements lay typically 10% from the measured ones, and within 25% four times in five, though small ones can be far off."}, "notes": ["The gradients are for atoms at rest. Vzz is the tensor's principal value of largest size. A coupling is the size of eQVzz/h, for the isotope's tabulated quadrupole moment Q (Stone, IAEA, INDC(NDS)-0833, 2021). A site's number counts its element's sites in the structure's order."], "caution": "Some of these results are doubtful; see the notes after them.", "structure": {"cell": {"a": 11.572, "b": 3.955, "c": 6.655, "beta": 123.06}, "sites": [["Ni", "2a", 0, 0, 0], ["Ni", "4i", 0.1026, 0, 0.4464], ["Ni", "4i", 0.2558, 0, 0.2773], ["Ga", "2d", 0, 0.5, 0.5], ["Ga", "4i", 0.1553, 0, 0.8536], ["Ga", "4i", 0.3735, 0, 0.7534]], "relaxed_in": "r²SCAN", "starting_structure": "a calculated one from the Open Quantum Materials Database"}, "values": {"sites": {"Ni1": {"Vzz_1e21_V_per_m2": -3.88, "asymmetry": 0.14, "isotope": "61Ni", "quadrupole_coupling_size_MHz": 15.2, "highest_NQR_line_MHz": 7.63}, "Ni2": {"Vzz_1e21_V_per_m2": -1.64, "asymmetry": 0.93, "isotope": "61Ni", "quadrupole_coupling_size_MHz": 6.44, "highest_NQR_line_MHz": 3.66}, "Ni3": {"Vzz_1e21_V_per_m2": 1.99, "asymmetry": 0.64, "isotope": "61Ni", "quadrupole_coupling_size_MHz": 7.81, "highest_NQR_line_MHz": 4.17}, "Ga1": {"Vzz_1e21_V_per_m2": 13.5, "asymmetry": 0.46, "Vzz_axis": "at 77° to its shortest bond (to Ni)", "isotope": "69Ga", "quadrupole_coupling_size_MHz": 55.7, "highest_NQR_line_MHz": 28.8}, "Ga2": {"Vzz_1e21_V_per_m2": -8.36, "asymmetry": 0.58, "Vzz_axis": "towards a neighbouring Ni", "isotope": "69Ga", "quadrupole_coupling_size_MHz": 34.6, "highest_NQR_line_MHz": 18.2}, "Ga3": {"Vzz_1e21_V_per_m2": -9.63, "asymmetry": 0.46, "Vzz_axis": "along b", "isotope": "69Ga", "quadrupole_coupling_size_MHz": 39.8, "highest_NQR_line_MHz": 20.6}}}, "ground_state": {"method": "r²SCAN", "program": "our DFT code", "energy_above_hull_meV_per_atom": 10, "magnetic_order": "none"}, "notes_on_the_results": {"notes": ["By Löwdin's projections, Ga1's p orbital along the axis of Vzz holds 0.60 electrons, and the two across it 0.88 each on average; Ga2's p orbital along the axis of Vzz holds 0.88 electrons, and the two across it 0.70 each on average; Ga3's p orbital along the axis of Vzz holds 0.95 electrons, and the two across it 0.73 each on average. These counts move charge from anions to cations, so they compare only between sites with like neighbours, and to about 0.03 electron. In our tests such counts followed large changes of a gradient, but not always those of about 10%.", "The gradient at Ni1, Ni2 and Ni3 is less sure than the known error says. In our repeats of gradients over 0.3 × 10²¹ V/m² that passed our other checks, our DFT code's and VASP's sizes differed by over a quarter at 17 of 48 sites of Ni and 12 of 44 of Ir, against 4% of all others.", "At Ni1, Ni2 and Ni3, a coarser mesh of k-points may change the gradient by up to a quarter, or by 0.04 × 10²¹ V/m² where it is small.", "Where the asymmetry is near 1, Vzz's sign and axis say little.", "The remaining notes are on the crystal's structure and ground state.", "The crystal lies 10 meV per atom above another structure of this formula, one built by analogy with a form of NiIn, in space group P6/mmm."]}, "run_times": {"this_property": ["Our DFT code, r²SCAN single point with electric field gradients, 2 runs (10 atoms): 42 s (1,536 k-points) and 99 s (3,430 k-points) on 16 vCPUs (Intel Xeon).", "Our DFT code, r²SCAN single point (10 atoms, 675 k-points): 45 s on 16 vCPUs (Intel Xeon).", "Together these used 50 vCPU-minutes."]}}